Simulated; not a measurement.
{"formula": "CaZn(CO3)2", "space_group": "R-3", "property": "point defect", "of": {"defect": "Nd on Ca's site"}, "method": {"name": "HSE06 supercell at one k-point, with the atoms held where r²SCAN left them after a search in PBEsol, and corrected for its size, with the 4f electrons of Nd held in the core, as many as Nd³⁺ has", "program": "VASP 6.6.1, with our DFT code for the band gap and the permittivities, and pydefect 0.10.1 for the correction", "known_error": "This sort of defect wasn't checked systematically, but donors' levels deeper than 0.1 eV were 0.3 eV from measured ones on average, and anion vacancies' 0.5 eV; any level at which the 4f shell of Nd gains or loses an electron is missing, and so is any charge that needs one."}, "notes": ["Charges from +1 to −1 were calculated, in a supercell of 80 atoms whose images lie 9.6 Å apart. There, at one mean-value k-point, away from Γ, VASP relaxed ten defect structures with PBEsol, and then, with r²SCAN, the best at each charge that the defect held. A relaxation stops, often at its first step in the second functional, once it is predicted to gain under 4 meV more in the first or 8 meV in the second, and that gain is counted. One that runs out of steps may have up to 50 meV left. The size correction (after Kumagai and Oba) uses a static permittivity of 8.0 to 9.9 by axis.", "The 4f electrons of Nd are held in the core, so any band edge, level or trapping that they would bring is left out.", "This Nd has its usual valence at a charge of +1, so at −1 the last electrons may be trapped on the host's atoms beside it. Only the nearest neighbours are listed, so longer bonds may be left out.", "The remaining notes are on the crystal's structure and ground state.", "The gap in r²SCAN is typically 20 to 30% too narrow, by our tests."], "caution": "Some of these results are doubtful; see the notes after them.", "values": {"host_band_gap_eV": 6.18, "stable_charges": [1, -1], "transition_levels": [{"charges": "+1/-1", "above_valence_band_eV": 5.24, "below_conduction_band_eV": 0.94}]}, "structure": {"cell": {"a": 4.812, "c": 16.017}, "sites": [["Ca", "3a", 0, 0, 0], ["Zn", "3b", 0, 0, 0.5], ["C", "6c", 0, 0, 0.2423], ["O", "18f", 0.0275, 0.2799, 0.2436]], "relaxed_in": "r²SCAN", "starting_structure": "a calculated one from the Materials Project"}, "ground_state": {"method": "r²SCAN", "program": "our DFT code", "energy_above_hull_meV_per_atom": 1, "magnetic_order": "none"}, "notes_on_the_results": {"notes": ["VASP then ran HSE06 on three of the defect's structures and on the perfect cell, with the atoms held. Those are the states that were stable in r²SCAN or might become so, and the hybrid hasn't tested any other charge. The valence-band top is the perfect cell's highest level, moved by r²SCAN's step from its k-point to the true top, and the gap of 6.2 eV is HSE06's by our DFT code.", "As the Fermi level rises through the gap, the defect's charge goes from +1 to −1. (+1/−1) lies 5.24 eV above the valence-band top and 0.94 eV below the conduction-band bottom. It takes more than one electron at once (negative U), and there the charge 0 lies 0.18 eV higher.", "Counting from the valence-band top, the study from r²SCAN's energies, in the same gap, has (+1/−1) at 5.06 eV.", "At a charge of +1, it has 6 O at 2.40 Å, where Ca had 6 O at 2.36 Å. At a charge of −1, it has 1 C at 2.41 Å and 7 O at 2.41 to 2.68 Å, where Ca had 6 O at 2.36 Å, and lies 0.5 Å off the site, and one O atom has moved 0.7 Å away from the defect's site.", "HSE06 often makes so wide a gap too narrow, by a few tenths of an eV or, in the widest, by over 2 eV, so levels may lie further from one edge or both than is given, and one just inside the true gap may be missed."]}, "run_times": {"this_property": ["Our DFT code, r²SCAN single point (10 atoms, 98 k-points): 5 s on 4 vCPUs (AMD EPYC).", "Our DFT code, HSE06 single point with band energies (10 atoms, 4×4×4 k-mesh, bands at 2 k-points): 18 s on 16 vCPUs (AMD EPYC).", "Our DFT code, r²SCAN single point with band energies (10 atoms, 196 k-points, bands at 4 k-points): 7 s on 4 vCPUs (AMD EPYC).", "Our DFT code, r²SCAN DFPT Γ-point phonons, permittivity and Born charges with their ground state (10 atoms, 98 k-points, further k-points of its own for the field's response): 14 s on 16 vCPUs (AMD EPYC).", "pydefect, finite-size charge corrections, 11 runs: 2 s each on 4 vCPUs (AMD EPYC), summing to 22 s.", "Its runs, timed or not, include those on the perfect crystal, and the semilocal search for the defect's structures."]}}